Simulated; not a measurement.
{"formula": "Sr(NO3)2", "space_group": "Pa-3", "property": "point defect", "of": {"defect": "O vacancy"}, "method": {"name": "r²SCAN supercell at one k-point, searched from several starting structures in PBEsol, corrected for its size, and set against HSE06's band edges", "program": "VASP 6.6.1, with our DFT code for the band edges and the permittivity, and pydefect 0.10.1 for the correction", "known_error": "Seven anion vacancies' levels were 0.6 eV from measured ones on average; formation energies were 0.5 eV off for Schottky and Frenkel pairs, nearly all in halides, and a like calculation of neutral oxygen vacancies was 0.8 eV off."}, "notes": ["Charges from +2 to −2 were calculated, in a supercell of 72 atoms whose images lie 11.0 Å apart. There, at one mean-value k-point, away from Γ, VASP relaxed eight defect structures with PBEsol, and then, with r²SCAN, the best at each charge that the defect held. A relaxation stops, often at its first step in the second functional, once it is predicted to gain under 4 meV more in the first or 8 meV in the second, and that gain is counted. One that runs out of steps may have up to 50 meV left. The size correction (after Kumagai and Oba) uses a static permittivity of 5.6.", "The remaining notes are on the crystal's structure and ground state.", "The gap in r²SCAN is typically 20 to 30% too narrow, by our tests."], "caution": "Some of these results are doubtful; see the notes after them.", "structure": {"cell": {"a": 7.767}, "sites": [["Sr", "4a", 0, 0, 0], ["N", "8c", 0.3412, 0.3412, 0.3412], ["O", "24d", 0.0273, 0.7296, 0.7806]], "relaxed_in": "r²SCAN", "starting_structure": "a measured one from the Crystallography Open Database"}, "values": {"host_band_gap_eV": 5.88, "stable_charges": [1, 0], "transition_levels": [{"charges": "+1/0", "above_valence_band_eV": 1.41, "below_conduction_band_eV": 4.47}], "formation_energy_with_fermi_level_at_valence_band_top_eV": {"+1": -0.56, "0": 0.86, "-1": 6.79}, "formation_energy_with_fermi_level_in_mid_gap_eV": 0.86, "growth_for_these_energies": {"chemical_potentials_from_elements_at_0_K_eV": {"O": -0.51}, "in_equilibrium_with": ["N₂ gas at 1000 K and 1 bar", "solid SrO from the Materials Project"]}, "unpaired_electrons": {"+1": 1, "0": 0}, "capture_of_a_carrier": {"charge_before": 1, "captures": "electron", "zero_phonon_line_eV": 4.47, "relaxation_energy_eV": 1.6, "mean_phonon_energy_meV": 117, "huang_rhys_factor": null, "classical_barrier_to_nonradiative_capture_eV": 1.29, "emission_peak_if_radiative_eV": 2.87, "emission_width_at_300_K_eV": 1.03}}, "ground_state": {"method": "r²SCAN", "program": "our DFT code", "energy_above_hull_meV_per_atom": 0, "magnetic_order": "none"}, "notes_on_the_results": {"notes": ["Aligned by the mean electrostatic potential, HSE06's valence-band top lies 0.93 eV below r²SCAN's, and its conduction-band bottom 0.58 eV above r²SCAN's, whose gap is 4.36 eV with the supercell's settings. Unless it is said below, a deep level stays put while those edges move, so its depth changes by that edge's shift.", "No negative state was found to be stable in the gap (though the crossing (0/−1) lies only 0.05 eV inside the conduction band).", "At a charge of +1, with one unpaired electron and 94% of the atoms' spin on one N and two O, its nearest N (at first 1.25 Å away) moves about 0.05 Å inwards. At a charge of 0, its nearest N (at first 1.25 Å away) moves about 0.25 Å inwards.", "By these energies the crystal can't form from N₂ and O₂ at 1000 K and 1 bar (−1.03 eV for N and −1.10 eV for O), so the growth that needs the least of those gases is taken, whether or not it is the best.", "At a charge of +1 the defect can capture an electron from the conduction-band bottom, which frees 4.47 eV. The atoms then move, by 4.2 amu^½ Å in mass-weighted distance, and give 1.60 eV to phonons, so the emission peaks at 2.87 eV. Of that relaxation, 0.42 eV is the correction for the cell's size, mostly for the ions' polarisation beyond it. The motion and its forces are only those within the cell. By the forces that set off that motion, the phonons' mean energy is 117 meV, and so the Huang–Rhys factor is 14. That makes the band 1.02 eV wide at half its height in the cold, and 1.03 eV at 300 K. The two states' parabolas cross 1.3 eV up, which is the classical barrier to capture without light. Any error in HSE06's gap passes into these energies. Stiff modes rule the phonons' mean energy, and far softer ones the atoms' motion, so that Huang–Rhys factor can't be trusted. The electron is taken from its band's edge, though by this method it first traps itself in this crystal, by 1.58 eV, which would lower the zero-phonon line by as much. In our tests in GaN, this method's emission peaks were 0.15 to 0.9 eV too low.", "These numbers aren't settled, and are only for information. With the Fermi level at the valence-band top, the formation energy came out at −0.52 eV at a charge of +2.", "With the Fermi level less than 0.56 eV above the valence-band top its energy is below zero, so it would form until it had pushed the Fermi level back.", "At a charge of −1, where it isn't stable, the last carriers may be the band's own, which only so small a cell holds near the defect. HSE06 often makes so wide a gap too narrow, by a few tenths of an eV or, in the widest, by over 2 eV, so levels may lie further from one edge or both than is given, and one just inside the true gap may be missed. The edges' error also passes into the formation energies of charged states, and of those with a shallow or localised carrier."]}, "run_times": {"this_property": ["Our DFT code, r²SCAN single point (36 atoms, 3×3×3 k-mesh): 7 s on 4 vCPUs (Intel Xeon 6975P-C).", "Our DFT code, HSE06 single point (36 atoms, 3×3×3 k-mesh): 44 s on 16 vCPUs (AMD EPYC).", "Our DFT code, HSE06 single point with band energies (36 atoms, 3×3×3 k-mesh, bands at 1 k-point): 76 s on 16 vCPUs (AMD EPYC).", "Our DFT code, r²SCAN single point with band energies (36 atoms, 54 k-points, bands at 4 k-points): 16 s on 4 vCPUs (AMD EPYC).", "Our DFT code, r²SCAN DFPT Γ-point phonons, permittivity and Born charges with their ground state (36 atoms, 3×3×3 k-mesh, further k-points of its own for the field's response): 47 s on 16 vCPUs (AMD EPYC).", "pydefect, finite-size charge corrections, 11 runs: 2 to 3 s each on 4 vCPUs (AMD EPYC), summing to 32 s.", "Its runs, timed or not, include those on the perfect crystal, and any on an element, but not those behind its hull of competing phases."]}}